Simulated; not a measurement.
{"formula": "TaWAl2", "space_group": "Pm", "property": "optical response and colour of a metal", "method": {"name": "r²SCAN", "program": "dft", "known_error": "In our tests on 21 metals, its reflectance near 633 nm missed the measured one by 4 percentage points in the median, but by 19 to 28 in copper, TiN and AuAl₂, and in an earlier test by 38 in VN."}, "notes": ["The spectrum is that of independent particles, without local fields or spin–orbit coupling. The free electrons' damping isn't calculated, but taken as 0.1 eV. The transitions between bands are smeared by 0.1 eV, and their lifetimes, which would smooth peaks and dips, are left out.", "A reflectance is a flat surface's at normal incidence, and the colour is that of its mirror reflection in daylight. They and ε are means over polarisations. The film is free-standing and has that mean ε, and the sunlight is AM1.5G. The sphere is far smaller than the wavelength, and a value for a range is a mean over photon energy.", "The lowest plasmon is taken as the first energy at which ε₁ rises through zero with an ε₂ under 2, or under 5 if that zero is sharp. The strongest peak of energy loss can lie far higher. Over 8 eV ε₁ often grazes zero, so the plasmon can be many eV wide, and another zero could have counted. Its energy hasn't been tested against measurement."], "structure": {"cell": {"a": 2.784, "b": 4.506, "c": 5.089, "beta": 97.1}, "sites": [["Ta", "1a", 0, 0, 0], ["W", "1b", 0.1784, 0.5, 0.7211], ["Al", "1a", 0.5575, 0, 0.5035], ["Al", "1b", 0.5969, 0.5, 0.2255]], "relaxed_in": "r²SCAN", "starting_structure": "a calculated one from the Alexandria database"}, "values": {"unscreened_plasma_energy_of_free_electrons_eV": 4.7, "least_unscreened_plasma_energy_over_polarisations_eV": 4.37, "polarisation_of_plasmon_and_onset": "in the direction in which the crystal conducts best", "lowest_plasmon_eV": 19.12, "interband_onset_eV": null, "reflectance_percent": {"450 nm": 51, "550 nm": 54, "633 nm": 52, "650 nm": 52}, "permittivity_at_633_nm": {"ε1": 8.9, "ε2": 24}, "interband_ε2": {"0.5 eV": 19, "0.75 eV": 29, "1 eV": 25, "1.25 eV": 27, "1.5 eV": 28, "2 eV": 24, "3 eV": 22, "5 eV": 12}, "colour_CIELAB": {"L*": 78, "a*": -1, "b*": 3, "C*": 3}, "sunlight_absorbed_by_an_opaque_piece_percent": 44, "daylight_through_a_10_nm_film_percent": 18, "width_of_hyperbolic_range_eV": 0.0, "absorption_of_a_small_sphere_in_water_um2_per_um3": {"400 to 700 nm": 10, "700 to 1350 nm": 4.5}, "mean_interband_ε2_from_800_to_2500_nm": 26}, "ground_state": {"method": "r²SCAN", "program": "dft", "energy_above_hull_meV_per_atom": 100, "magnetic_order": "none"}, "notes_on_the_results": {"notes": ["The free electrons' plasma energy is 4.70 eV (5.2 nearly perpendicular to the ab plane, 4.5 along b and 4.4 at 3° from a). The plasmon is given for light polarised in the direction in which the crystal conducts best. That polarisation's ε₁ first rises through zero at 1.06 eV, but with an ε₂ of 23 that is too damped to count as a plasmon. The lowest zero that is sharp, or has little loss, is the plasmon at 19.12 eV.", "Up to 8 eV, the mean ε₂ of the transitions between bands has a local peak of 29 at 1.4 eV. For light polarised in the direction in which the crystal conducts best, the ε₂ of the transitions between bands is already over 1 at 0.3 eV, the lowest energy that is looked at, so no onset is given. A clear window, in which it stays under 1 just above the plasmon, is looked for only where the plasmon lies under 5 eV.", "At 633 nm, depending on the polarisation, the reflectance runs from 48 to 55%, a contrast of 7 points.", "The absorption of a small sphere of it in water has no strong, clear peak between 0.5 and 5 eV, but rises to 43 μm² per μm³ by 5 eV. The sphere's plasmon needs ε₁ near −3.5 and a small ε₂.", "From 3.07 eV to 4.13 eV, ε₁ is negative for one polarisation and positive for another, and that is the widest of several such stretches. But to count as hyperbolic it has to be larger in size than ε₂ in both, and no such range is 0.05 eV wide. Within that stretch it comes nearest at 3.71 eV, where ε is −2.2 + 18i at 34° from c and 2.1 + 17i at 41° from a."]}, "run_times": {"this_property": ["r²SCAN single point with independent-particle optics (4 atoms, 910 k-points, 455-point k-mesh for the optics, 48 bands, k·p interpolation between the k-points): 53 s on 4 vCPUs (AMD EPYC)."]}}